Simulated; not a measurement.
{"formula": "Sc3Zr4Al", "space_group": "Immm", "property": "relaxed structure and formation energy", "method": {"name": "r²SCAN", "program": "dft", "known_error": "On alloys and other crystals with few anions or none in our tests, it missed measured formation enthalpies by 0.05 eV per atom and volumes by 1.5% on average. Its competing phases and elements may have used any of our builds. Put on one zero, their energies agreed within 0.13 meV per atom in nine of ten, but about one magnetic run in fifty ended in another state."}, "notes": ["A learned potential took the relaxation's first steps, and DFT finished it. No distortion of lower symmetry was looked for, except any that an order of spins or orbitals brings, so the crystal may be unstable against one.", "The hull is built from a list of measured and predicted phases of these elements, in the same method. Most of those were relaxed by a learned potential and then loosely by DFT, which in a few left the potential's cell as it was.", "In our tests the cohesive energies of 22 transition metals missed by 0.4 eV per atom on average, and a compound carries its elements' errors in proportion.", "The states at the Fermi level are averaged over about 0.1 eV.", "A label such as Sc1 counts that element's sites, in the structure's order.", "The formation energy is relative to hcp Sc (ferromagnetic in r²SCAN, unlike the real metal; the moments lower that metal by about 40 meV per Sc atom), ω-Zr (lower in r²SCAN than its usual form) and fcc Al.", "Our list of phases has no other structure of this formula, so none was compared."], "structure": {"cell": {"a": 3.388, "b": 5.007, "c": 21.564}, "sites": [["Sc", "2a", 0, 0, 0], ["Sc", "4j", 0.5, 0, 0.138], ["Zr", "4i", 0, 0, 0.2668], ["Zr", "4j", 0.5, 0, 0.394], ["Al", "2c", 0.5, 0.5, 0]], "relaxed_in": "r²SCAN", "before_relaxation": {"source": "a calculated one from the Alexandria database", "space_group": "Immm", "cell": {"a": 3.357, "b": 5.022, "c": 21.607}, "sites": [["Sc", "2a", 0, 0, 0], ["Sc", "4j", 0.5, 0, 0.1381], ["Zr", "4i", 0, 0, 0.2669], ["Zr", "4j", 0.5, 0, 0.3933], ["Al", "2c", 0.5, 0.5, 0]]}}, "values": {"formation_energy_eV_per_atom": -0.092, "energy_above_hull_meV_per_atom": 67, "cohesive_energy_eV_per_atom": 4.9, "band_gap_eV": 0.0, "states_at_fermi_level_per_eV_per_atom": 0.8, "unenhanced_sommerfeld_coefficient_mJ_per_K2_per_mol_of_atoms": 1.87, "density_g_per_cm3": 4.78, "volume_Å3_per_atom": 22.87, "magnetic_order": "none", "dimensions_of_bonding": 3, "is_polar": false, "nearest_neighbours_Å": {"Zr–Al": 2.85, "Sc–Al": 3.02, "Sc–Zr": 3.1, "Zr–Zr": 3.11}, "neighbours": {"Sc1": "4 Al at 3.02 Å, 6 Sc (2 at 3.39 and 4 at 3.43 Å) and 4 Zr at 3.39 Å", "Sc2": "8 Zr (4 at 3.10, 2 at 3.24 and 2 at 3.25 Å) and 4 Sc (2 at 3.39 and 2 at 3.43 Å)", "Zr1": "8 Zr (4 at 3.11, 2 at 3.22 and 2 at 3.39 Å) and 4 Sc (2 at 3.24 and 2 at 3.25 Å) [anticuboctahedron]", "Zr2": "2 Al at 2.85 Å, 6 Sc (4 at 3.10 and 2 at 3.39 Å) and 4 Zr (2 at 3.22 and 2 at 3.39 Å) [anticuboctahedron]", "Al": "4 Zr at 2.85 Å and 4 Sc at 3.02 Å"}, "shortest_distances_of_other_pairs_Å": {"Al–Al": 3.39}, "lowest_mixture_of_other_formulas": [{"formula": "ScZr8", "space_group": "P6/mmm", "share_of_atoms": 0.5, "formation_energy_eV_per_atom": -0.02, "structure_is_by_analogy": true}, {"formula": "Sc3Al", "space_group": "P6_3/mmc", "share_of_atoms": 0.426, "formation_energy_eV_per_atom": -0.295, "structure_is_from": "the Materials Project"}, {"formula": "Zr3Al", "space_group": "Pm-3m", "share_of_atoms": 0.074, "formation_energy_eV_per_atom": -0.309, "structure_is_from": "the Materials Project"}], "energy_above_that_mixture_meV_per_atom": 67}, "notes_on_the_results": {"notes": ["No lower state came from starting with parallel or opposed spins."]}, "run_times": {"relaxation_and_ground_state": ["The learned potential PET-MAD, first guess at the structure, which DFT may not use (8 atoms): 8 s on 4 vCPUs (AMD EPYC).", "r²SCAN single point, 18 runs (8 atoms): from 13 s (336 k-points, light settings) to 41 s (336 k-points, spin-polarised, light settings) on 4 vCPUs (AMD EPYC), summing to 7.4 min.", "r²SCAN single point, 2 runs (16 atoms, spin-polarised, light settings): 23 s (168 k-points) and 30 s (200 k-points) on 16 vCPUs (AMD EPYC).", "r²SCAN relaxation (8 atoms, 240 k-points, 5 steps): 5 s on 16 vCPUs (AMD EPYC).", "r²SCAN single point with band energies (8 atoms, 336 k-points, bands at 229 k-points): 13 s on 16 vCPUs (AMD EPYC).", "Together these used 49 vCPU-minutes."]}}